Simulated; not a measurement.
{"formula": "Sr3CuRhO6", "space_group": "C2/c", "property": "magnetic ordering temperature, exchange couplings and magnons", "method": {"name": "r²SCAN fit to collinear orders' energies, with a classical Monte Carlo", "program": "The DFT code and UppASD 6.0.2", "known_error": "Our tests had too few crystals with such spins to give its error."}, "notes": ["Those differ slightly, which adds to the error of any difference between the runs, and can by itself fail a check.", "The couplings are from the energies of collinear orders, with the relaxed crystal held. 24 runs were made, in cells of up to 44 atoms. The k-meshes have 36 to 75 points.", "This fit gave KCuF₃ five times its measured temperature, so with spins on Cu its temperatures may be far too high.", "The Curie–Weiss temperature is much rougher than an ordering temperature, and can have the wrong sign where couplings compete.", "A coupling's neighbours are the number of such pairs that an atom of its first site has, on average.", "With the same couplings, quantum spins S would have mean-field and Curie–Weiss temperatures (S + 1)/S times as large as these classical ones.", "The remaining notes are on the crystal's structure and ground state.", "r²SCAN can choose the wrong magnetic order, or give one to a crystal that really has none."], "caution": "Some of these results are doubtful; see the notes after them.", "structure": {"cell": {"a": 9.214, "b": 9.7, "c": 6.709, "beta": 91.97}, "sites": [["Sr", "4e", 0, 0.1044, 0.25], ["Sr", "8f", 0.1869, 0.4249, 0.3759], ["Cu", "4e", 0, 0.6907, 0.25], ["Rh", "4c", 0.25, 0.25, 0], ["O", "8f", 0.0574, 0.3403, 0.0355], ["O", "8f", 0.1447, 0.0766, 0.9295], ["O", "8f", 0.211, 0.3167, 0.7139]], "relaxed_in": "r²SCAN", "starting_structure": "a calculated one from the Materials Project"}, "values": {"curie_temperature_K": 26, "mean_field_temperature_K": 54, "curie_weiss_temperature_K": -50, "model_keeps_the_order": true, "magnon_bandwidth_meV": 30, "mean_spins_with_what_they_induce_μB": {"Cu": 1.0, "Rh": 1.0}, "chief_couplings": [{"pair": "Cu–Rh", "distance_Å": 2.86, "neighbours": 2, "spins": "opposed", "J_meV": -6.18}, {"pair": "Cu–Rh", "distance_Å": 5.16, "neighbours": 2, "spins": "opposed", "J_meV": -0.26}, {"pair": "Cu–Rh", "distance_Å": 6.15, "neighbours": 2, "spins": "opposed", "J_meV": -0.3}, {"pair": "Rh–Rh", "distance_Å": 5.6, "neighbours": 2, "spins": "parallel", "J_meV": -0.3}, {"pair": "Rh–Rh", "distance_Å": 5.9, "neighbours": 4, "spins": "parallel", "J_meV": 0.26}, {"pair": "Rh–Rh", "distance_Å": 6.69, "neighbours": 2, "spins": "parallel", "J_meV": 0.6}, {"pair": "Cu–Cu", "distance_Å": 5.72, "neighbours": 2, "spins": "parallel", "J_meV": -0.3}]}, "ground_state": {"method": "r²SCAN", "program": "dft", "energy_above_hull_meV_per_atom": 0, "magnetic_order": "ferrimagnetic"}, "notes_on_the_results": {"notes": ["They are fitted to E = −Σ J e·e over pairs of unit vectors, so a positive J favours parallel spins. There are 16 couplings, out to 6.9 Å, which take in those of longer bonds. Of the couplings, 9 are too small to tell from none, and taken as none. The fit misses the energies by 0.22 meV per spin, where those energies span 14 meV per spin. With only 7 of the couplings it misses by 0.44, so the others may be standing in for something else, and the results are rough.", "All of one atom's couplings add up to: Cu +12.9, Rh +15.1 meV. In such a sum each counts as positive where it favours this order. In the model, parallel spins lie 13 meV per spin above this order, with the structure held.", "In the model this order is stable against every small turn, so no spiral, canting or other order lies lower.", "The magnons are from linear spin-wave theory without anisotropy, and long waves travel at 11 km/s in the fastest direction and 4.5 in the slowest.", "The remaining notes are on the crystal's structure and ground state.", "Without a U, the gap in r²SCAN of a compound with moments on an open d shell can be several times too narrow.", "The ground state leaves out spin–orbit coupling, which is strong on Rh, and can change or remove the moments, and with them the order and any gap."]}, "run_times": {"this_property": ["r²SCAN single point, 23 runs (spin-polarised): from 14 s (22 atoms, 75 k-points) to 3.0 min (44 atoms, 36 k-points) on 16 vCPUs, summing to 17 min.", "r²SCAN single point (44 atoms, 36 k-points, spin-polarised): 1.8 min on 16 vCPUs (AMD EPYC).", "UppASD, classical Heisenberg Monte Carlo temperature scan with the model's ground state and spin waves (4 spins and 22 couplings per cell, supercells of some thousands of spins): 20 s on 16 vCPUs (AMD EPYC).", "Together these used 5.1 vCPU-hours."]}}